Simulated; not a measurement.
{"formula": "Ca3NiGe3", "space_group": "C2/m", "property": "Bader charges", "method": {"name": "r²SCAN, with Bader's analysis of the density", "program": "our DFT code", "known_error": "In our tests on over 100 crystals, our DFT code's and VASP's mean charges of an element differed by 0.01 e in the median, and by about 0.3 e at most, in perchlorates, where our DFT code's match a calculation with all the electrons."}, "notes": ["Sites are numbered by element in the order of the structure's list, and are given only where an element's atoms differ by 0.05 e or more.", "A Bader charge is not an oxidation state: in a salt it's usually smaller, and in an alloy it also counts how the atoms share the space.", "Our own script averages the atoms' charges, and gives any maximum of the density on a bond between two like atoms of a non-metal or metalloid to those atoms.", "Electrons between the atoms, as in an electride, count as an atom's unless the density has a maximum there."], "values": {"mean_charges_e": {"Ca": 1.35, "Ni": -0.55, "Ge": -1.16}, "charges_of_unlike_sites_e": {"Ge1": -0.75, "Ge2": -1.34, "Ge3": -1.4}, "mean_basin_volumes_Å3": {"Ca": 14.4, "Ni": 18.6, "Ge": 30.0}}, "structure": {"cell": {"a": 10.674, "b": 4.344, "c": 14.026, "beta": 110.76}, "sites": [["Ca", "4i", 0.0296, 0, 0.3845], ["Ca", "4i", 0.0995, 0, 0.9198], ["Ca", "4i", 0.2452, 0, 0.2328], ["Ni", "4i", 0.2548, 0, 0.598], ["Ge", "4i", 0.3501, 0, 0.4586], ["Ge", "4i", 0.3908, 0, 0.9222], ["Ge", "4i", 0.4534, 0, 0.7596]], "relaxed_in": "r²SCAN", "starting_structure": "a calculated one from the Alexandria database"}, "ground_state": {"method": "r²SCAN", "program": "our DFT code", "energy_above_hull_meV_per_atom": 9, "magnetic_order": "none"}, "run_times": {"this_property": ["Our DFT code, r²SCAN single point with Bader charges (14 atoms, 288 k-points): 22 s on 16 vCPUs (AMD EPYC)."]}}